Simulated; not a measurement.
{"formula": "Pt9Zn2Sb", "space_group": "P4/mmm", "property": "Bader charges", "method": {"name": "r²SCAN, with Bader's analysis of the density", "program": "our DFT code", "known_error": "In our tests on over 100 crystals, our DFT code's and VASP's mean charges of an element differed by 0.01 e in the median, and by about 0.3 e at most, in perchlorates, where our DFT code's match a calculation with all the electrons."}, "notes": ["Sites are numbered by element in the order of the structure's list, and are given only where an element's atoms differ by 0.05 e or more.", "A Bader charge is not an oxidation state: in a salt it's usually smaller, and in an alloy it also counts how the atoms share the space.", "Our own script averages the atoms' charges, and gives any maximum of the density on a bond between two like atoms of a non-metal or metalloid to those atoms.", "Electrons between the atoms, as in an electride, count as an atom's unless the density has a maximum there.", "The values leave out spin–orbit coupling."], "structure": {"cell": {"a": 3.933, "c": 11.911}, "sites": [["Pt", "1a", 0, 0, 0], ["Pt", "2e", 0, 0.5, 0.5], ["Pt", "2g", 0, 0, 0.3384], ["Pt", "4i", 0, 0.5, 0.1772], ["Zn", "2h", 0.5, 0.5, 0.3411], ["Sb", "1c", 0.5, 0.5, 0]], "relaxed_in": "r²SCAN", "starting_structure": "a calculated one from the Alexandria database"}, "values": {"mean_charges_e": {"Pt": -0.3, "Zn": 0.81, "Sb": 1.07}, "charges_of_unlike_sites_e": {"Pt1": -0.43, "Pt2": -0.27, "Pt3": -0.24, "Pt4": -0.31}, "mean_basin_volumes_Å3": {"Pt": 16.7, "Zn": 9.8, "Sb": 14.8}}, "ground_state": {"method": "r²SCAN", "program": "our DFT code", "energy_above_hull_meV_per_atom": 17, "magnetic_order": "none"}, "run_times": {"this_property": ["Our DFT code, r²SCAN single point with Bader charges (12 atoms, 486 k-points): 34 s on 4 vCPUs (AMD EPYC)."]}}